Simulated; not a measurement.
{"formula": "In3AlO6", "space_group": "R-3", "property": "Seebeck coefficient against doping and temperature", "of": {"carriers": "holes"}, "method": {"name": "Boltzmann equation at a constant relaxation time, on r²SCAN's bands with spin–orbit coupling", "program": "The DFT code and BoltzTraP2 26.3.1"}, "notes": ["BoltzTraP2 interpolated the bands from 213 k-points that symmetry leaves distinct, and misses further points near the edges by about 2 meV.", "Each mass is that of one parabolic band with as many holes and the same conductivity or Seebeck coefficient.", "The values without an axis are for grains of all orientations side by side.", "While one sign of carrier conducts, the coefficient depends on how the relaxation time changes with energy, and not on its length. The second set of values has scattering in proportion to the density of states, which in doped crystals missed measurements by more, nearly always falling short, and sometimes had the wrong sign.", "Doping only moves the Fermi level in the static crystal's bands, which is crude at 10²¹ per cm³. Phonon drag and polarons are left out, and whether the crystal can be so doped or so heated isn't calculated.", "The remaining notes are on the crystal's structure and ground state.", "The gap of an oxide of Zn, Cd, In or tetravalent Sn in r²SCAN is often half the real one."], "caution": "Some of these results are doubtful; see the notes after them.", "structure": {"cell": {"a": 8.851, "c": 10.459}, "sites": [["In", "18f", 0.0422, 0.267, 0.2066], ["Al", "3a", 0, 0, 0], ["Al", "3b", 0, 0, 0.5], ["O", "18f", 0.0246, 0.1979, 0.4031], ["O", "18f", 0.0265, 0.1829, 0.8877]], "relaxed_in": "r²SCAN", "starting_structure": "a calculated one from the Alexandria database"}, "values": {"net_doping_per_cm3": [1e+18, 1e+19, 1e+20, 1e+21], "seebeck_coefficient_microvolt_per_K": {"300 K": [764, 566, 367, 168], "600 K": [813, 615, 416, 217], "900 K": [851, 652, 454, 256]}, "seebeck_coefficient_with_scattering_by_density_of_states_microvolt_per_K": {"300 K": [740, 542, 345, 154], "600 K": [796, 597, 399, 200], "900 K": [831, 632, 434, 236]}, "seebeck_coefficient_by_axis_microvolt_per_K": {"a": {"300 K": [767, 569, 370, 170], "600 K": [815, 616, 418, 219], "900 K": [854, 655, 457, 259]}, "c": {"300 K": [759, 560, 362, 163], "600 K": [810, 612, 413, 214], "900 K": [846, 648, 450, 252]}}, "conductivity_over_relaxation_time_1e18_per_ohm_m_s": {"300 K": [0.0073, 0.073, 0.72, 6.7], "600 K": [0.0049, 0.049, 0.49, 4.6], "900 K": [0.0036, 0.036, 0.35, 3.4]}, "conductivity_over_relaxation_time_by_axis_1e18_per_ohm_m_s": {"a": {"300 K": [0.0066, 0.066, 0.66, 6.2], "600 K": [0.0046, 0.046, 0.46, 4.3], "900 K": [0.0034, 0.033, 0.33, 3.2]}, "c": {"300 K": [0.0085, 0.085, 0.85, 7.8], "600 K": [0.0056, 0.056, 0.56, 5.2], "900 K": [0.004, 0.04, 0.4, 3.7]}}, "fermi_level_below_the_valence_band_top_eV": {"300 K": [-0.18, -0.12, -0.06, 0.01], "600 K": [-0.4, -0.29, -0.17, -0.04], "900 K": [-0.65, -0.47, -0.29, -0.11]}, "conductivity_mass_in_electron_masses": {"300 K": [3.9, 3.9, 3.9, 4.2], "600 K": [5.7, 5.7, 5.8, 6.2], "900 K": [7.9, 7.9, 7.9, 8.4]}, "seebeck_mass_in_electron_masses": {"300 K": [8.1, 8.1, 8.0, 7.2], "600 K": [5.9, 5.9, 5.9, 5.6], "900 K": [5.3, 5.3, 5.3, 5.1]}, "highest_power_factor_over_relaxation_time_1e10_W_per_m_K2_s": {"300 K": 19, "600 K": 22, "900 K": 22}, "doping_at_that_power_factor_per_cm3": {"300 K": 8e+20, "600 K": 1e+21, "900 K": 1e+21}, "seebeck_coefficient_at_that_power_factor_microvolt_per_K": {"300 K": 188, "600 K": 217, "900 K": 256}, "gap_of_these_bands_eV": 2.37}, "ground_state": {"method": "r²SCAN", "program": "dft", "energy_above_hull_meV_per_atom": 25, "magnetic_order": "none"}, "notes_on_the_results": {"notes": ["The bands have a gap of 2.37 eV, against a gap of 2.37 eV without spin–orbit coupling.", "Within 0.3 eV of their top, the valence bands have maxima at the zone-boundary point k = (0.5, 0.5, 0) (3 valleys), at the zone-boundary point k = (0.5, 0, 0.5) (3 valleys, 0.14 eV lower), at Γ (one valley, 0.14 eV lower) and at a point near k = (0.62, −0.2, 0.02) (6 valleys, 0.27 eV lower). Here k is in the reciprocal axes of the conventional cell. Valleys with a barrier of under 15 meV between them count as one.", "The highest power factor is sought among the dopings of 10¹⁷ to 10²¹ per cm³ that give the coefficient the carriers' own sign, and leave the Fermi level within 0.5 eV of the gap. At 600 and 900 K it is still rising at one of those limits."], "on_the_method": {"known_error": "In our only tests with gaps over 1 eV in r²SCAN, on three oxides and TiCoSb, whose gaps reach 2.2 eV, it fell short of all 14 measured coefficients, typically by a third."}}, "run_times": {"this_property": ["r²SCAN+SOC single point with band energies, 3 runs (20 atoms, 54 k-points): from 15 s (bands at 27 k-points) to 49 s (bands at 191 k-points) on 16 vCPUs (AMD EPYC), summing to 81 s.", "BoltzTraP2, band interpolation and Boltzmann transport (20 atoms, 13 bands, 213 irreducible k-points): 6 s on 4 vCPUs (AMD EPYC).", "BoltzTraP2, band interpolation and search for valleys (20 atoms, 13 bands, 213 irreducible k-points): 3 s on 4 vCPUs (AMD EPYC).", "Together these used 22 vCPU-minutes."]}}